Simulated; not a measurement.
{"formula": "Fe2B2O5", "space_group": "P-1", "property": "relaxed structure and ground state", "method": {"name": "revPBE+D3", "program": "dft", "in_general": "The crystal is relaxed with density functional theory in a plane-wave PAW code, using revPBE+D3, with spin. That is revPBE, a GGA functional, with the D3(BJ) correction for dispersion forces. DFT starts from a learned potential's guess (PET-MAD or PET-OMat) where that lies near the starting structure, and from the starting structure too where the guess goes far. A few collinear magnetic orders are tried wherever a moment survives, and the relaxation keeps the starting symmetry unless such an order lowers it. All this is at 0 K, for perfectly ordered crystals, without zero-point energy, spin–orbit coupling or a Hubbard U."}, "caution": "Some of these results are doubtful; see the notes after them.", "values": {"volume_Å3_per_atom": 9.79, "density_g_per_cm3": 4.02, "formation_energy_eV_per_atom": -1.691, "band_gap_eV": 0.27, "least_direct_gap_eV": 0.49, "magnetic_order": "antiferromagnetic", "net_spin_moment_μB_per_formula_unit": 0.0, "largest_atomic_spin_moment_μB": 3.38}, "structure": {"cell": {"a": 3.142, "b": 6.479, "c": 8.91, "alpha": 102.63, "beta": 87.67, "gamma": 95.08}, "sites": [["Fe", "2i", 0.1919, 0.3646, 0.1149], ["Fe", "2i", 0.2121, 0.7844, 0.6708], ["B", "2i", 0.3262, 0.3089, 0.6333], ["B", "2i", 0.3477, 0.8678, 0.1675], ["O", "2i", 0.2613, 0.0713, 0.1649], ["O", "2i", 0.2468, 0.2722, 0.4819], ["O", "2i", 0.2982, 0.5035, 0.7326], ["O", "2i", 0.2667, 0.6916, 0.0543], ["O", "2i", 0.4554, 0.1413, 0.6939]], "relaxed_in": "revPBE+D3", "starting_structure": "a calculated one from the Materials Project", "before_relaxation": {"space_group": "P-1", "cell": {"a": 3.212, "b": 6.18, "c": 9.302, "alpha": 104.31, "beta": 90.26, "gamma": 91.57}, "sites": [["Fe", "2i", 0.241, 0.363, 0.1009], ["Fe", "2i", 0.2489, 0.7955, 0.6412], ["B", "2i", 0.3022, 0.3229, 0.6447], ["B", "2i", 0.3427, 0.8731, 0.1682], ["O", "2i", 0.2337, 0.0867, 0.178], ["O", "2i", 0.2376, 0.2768, 0.4969], ["O", "2i", 0.2536, 0.527, 0.7396], ["O", "2i", 0.2562, 0.6892, 0.0566], ["O", "2i", 0.4327, 0.1441, 0.703]]}}, "notes_on_the_results": {"notes": ["Relaxed Fe₂B₂O₅: space group P-1, 18 atoms in the primitive cell, 9.79 Å³ per atom, 4.02 g/cm³", "Neighbours: Fe1 and Fe2 have 6 O at 1.98 to 2.34 Å and 1 Fe at 2.57 Å [FeO₆ octahedron, uneven bonds, angles 60 to 108°]. B1 and B2 have 3 O at 1.35 to 1.42 Å. O1, O3 and O4 have 1 B at 1.36 to 1.38 Å and 3 Fe at 2.06 to 2.29 Å. O2 has 1 B at 1.35 Å and 2 Fe at 1.98 and 2.14 Å. O5 has 2 B at 1.41 and 1.42 Å (134° apart) and 1 Fe at 2.34 Å.", "Formation energy: −1.691 eV per atom, from ferromagnetic bcc Fe (space group Im-3m), α-rhombohedral B (space group R-3m) and O₂ molecules.", "D3's coefficients for Fe aren't steady in this crystal. As its lengths go from 85% to 102%, their change moves D3's energy by 136 meV per atom, by the program s-dftd3. In our tests of HSE06+D3, crystals in which it moved by over 8 meV per atom typically came out 2% larger in volume than in r²SCAN+rVV10, and others 3% smaller. So this cell and its energy may be false.", "Magnetism: antiferromagnetic, with no net moment. Spins are parallel out to 3.42 Å, and opposed in all of the Fe2–Fe2 pairs at 4.38 Å and in all at 4.69 Å. The spins form alternating (011) layers, 4.6 Å apart. The moments within atomic spheres, whose radii are about 0.4 of each atom's shortest bond and so grow with it, are Fe1 ±3.38, Fe2 ±3.33, O1 ±0.10, O2 ±0.08, O3 ±0.11, O4 ±0.08 μB.", "This is the lowest state found from 35 collinear starts. On the structure relaxed from parallel spins, rougher runs with fewer k-points give the states these energies in meV per Fe, by the share of pairs that are opposed: this order (none of Fe1–Fe2 at 2.57 Å, none of Fe1–Fe1 at 3.30 Å, all of Fe2–Fe2 at 4.38 Å and none at 4.77 Å), −10.8; none of Fe1–Fe2 at 2.57 Å, all of Fe1–Fe1 at 3.30 Å, all of Fe2–Fe2 at 4.38 Å and none at 4.77 Å, −8.1; none of Fe1–Fe2 at 2.57 Å, all of Fe1–Fe1 at 3.30 Å, all of Fe2–Fe2 at 4.38 Å and all at 4.77 Å, −6.6; parallel, 0; all of Fe1–Fe2 at 2.57 Å, none of Fe1–Fe1 at 3.30 Å, none of Fe2–Fe2 at 4.38 Å and none at 4.77 Å, +279. With the full k-points, and relaxed only where that promised a gain, this state lies 10.8 meV per Fe below parallel spins. Relaxing this order promised next to no gain, so its structure is the one to which the parallel start relaxed. The list leaves out further states, from −6.4 up.", "Band gap (revPBE+D3): 0.27 eV, indirect. The least direct gap is 0.49 eV. That is in the zone of the magnetic cell, which is twice as large as the crystal's primitive cell and folds its bands."], "on_the_method": {"caveats": ["D3's coefficients for Fe aren't steady in this crystal. As its lengths go from 85% to 102%, their change moves D3's energy by 136 meV per atom, by the program s-dftd3. In our tests of HSE06+D3, crystals in which it moved by over 8 meV per atom typically came out 2% larger in volume than in r²SCAN+rVV10, and others 3% smaller. So this cell and its energy may be false.", "D3's coefficients change steeply with this crystal's size, which may have given it a false cell, energy, modulus or magnetic order."]}}, "run_times": {"this_calculation": ["The learned potential PET-OMat, first guess at the structure, which DFT may not use (18 atoms): 10 s on 4 vCPUs (AMD EPYC).", "revPBE+D3 single point, 8 runs (18 atoms): from 10 s (80 k-points, light settings) to 50 s (80 k-points, spin-polarised, light settings) on 4 vCPUs (AMD EPYC), summing to 4.2 min.", "revPBE+D3 single point, 36 runs (spin-polarised): from 5 s (18 atoms, 96 k-points, light settings) to 27 s (18 atoms, 546 k-points) on 16 vCPUs, summing to 6.7 min.", "revPBE+D3 relaxation, 3 runs (18 atoms, spin-polarised): from 13 s (120 k-points, 2 steps) to 69 s (240 k-points, 16 steps) on 16 vCPUs, summing to 2.2 min.", "revPBE+D3 single point with band energies, 2 runs (36 atoms, 120 k-points, spin-polarised): 37 s (bands at 45 k-points) and 59 s (bands at 228 k-points) on 16 vCPUs (AMD EPYC).", "s-dftd3, D3 dispersion energies at several volumes (18 atoms): 1 s on 4 vCPUs (Intel Xeon).", "Together these used 3.1 vCPU-hours."]}}